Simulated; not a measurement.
{"fragment": "CH3OH", "formula": "CH4O", "covered_by": "CH2CHCH2*, 2 in the cell, or 1.8 a nm²", "face": "Ir(211)", "about": "Part of a network of reactions for the thermal atomic layer deposition of Ir on itself. The slab was cut from the crystal at rev-vdW-DF2's lattice (a = 3.859 Å), and is 8.5 Å thick, with its lowest 50% of atoms held. It has (111) terraces three atoms wide, between (100) steps. In rev-vdW-DF2's tests of this slab with Cl, CO and an adatom, a finer k-mesh than the energies' moved an energy of adsorption by up to 0.008 eV (0.4%), a wider cell (where the site was the same) by 0.009 eV (0.5%), and more held layers by 0.02 eV (1.2%), where the percentages are of those energies' mean size.", "method": "Plane-wave PAW DFT in our DFT code. rev-vdW-DF2 made the structures and vibrations, from starts that learned potentials proposed, and r²SCAN+rVV10, optB88-vdW and RPBE are single points on those structures. optB88-vdW is close kin to rev-vdW-DF2, so their agreement shows little. RPBE has no dispersion, so it binds large fragments too weakly, to the slab and to each other. A star marks what is adsorbed. Energies are electronic, with no zero-point energy unless they say so. PET-MAD ran with D3 dispersion. The slab is Ir72, with its lowest 36 atoms held, in a cell of 1.09 nm² by 25 Å, with a dipole correction. Its k-mesh is 2×2 shifted for structures and 3×3 shifted for energies, which are extrapolated from a Gaussian smearing of 0.2 eV. Each energy had a search for lower electronic states. rev-vdW-DF2's also tested for a magnet, and the other methods have spin only where it found one. In a bond or a structure the slab's atoms are marked (s) and the layer's (l), and z is from the slab's highest atom under the layer alone. Atoms count as bonded within 1.22 times the sum of their covalent radii plus 0.1 Å, and hollows of different stacking aren't told apart. Wavenumbers are with the slab held still, so by the reduced mass the stretch of a bond to one of its atoms is too low, by up to about half where that atom is much the lighter. The layer is held still too, so the stretch of a heavy atom's bond to one of its light atoms can be several times too low. The layer's copies are spectators, and whatever the equation names is added to them. Every structure has that same count, which stay whole on the slab but are arranged anew, and its energy is taken against the layer alone, as its own search arranged it, which needn't be the lowest way. What is added can squeeze the spectators into the rest of a small cell, which can cost more than on a wide face at this coverage. Only a metal atom that is added, bare or in a complex, may bond to spectators, and not if one of its ligands is their like. Any other bond to one counts as another species, and so as another step. Whether such a layer would form, or last at a process's temperature, isn't tested here.", "the_layer_alone_in_rev-vdW-DF2": {"copies_by_their_bonds": {"C to 1 Ir (×2); C to 2 Ir": 2}}, "known_errors": ["Against 9 binding energies of H, O and small molecules on Ru, Rh and Ir, derived from measurements, the mean absolute error was 0.33 eV (29% of the mean size) in rev-vdW-DF2, 0.49 (43%) in r²SCAN+rVV10, 0.33 (29%) in optB88-vdW and 0.29 (25%) in RPBE. In rev-vdW-DF2, all of them were too strong. RPBE's error is mostly that of NH₃ and two alkanes, which it binds too weakly or not at all. In rev-vdW-DF2, 7 differences between them of over 0.2 eV (0.61 on average) were 25% off, and 100% had the right sign. So rev-vdW-DF2 missed our pass mark (0.2 eV and 25%, with differences under 50% off and 85% right in sign). Trends between faces are barely tested. No measured case had a halogen, a precursor or a large ligand, or was on Mo or a compound.", "That check is of clean faces. Among spectators only two values were checked, water's binding among O on Ru and CO's barrier to burning among O on Rh (with 0.44 of a layer, against the measured 0.5), and the mean absolute error was 0.18 eV (20% of the mean size) in rev-vdW-DF2, 0.33 (37%) in r²SCAN+rVV10, 0.18 (21%) in optB88-vdW and 0.27 (30%) in RPBE. These are too few for a pass.", "A lower arrangement may exist. A fragment that is no step's reactant has seldom had such a start.", "Of 161 random states and tops on covered faces, a search twice as long from another seed found one lower by over 0.1 eV for 29 (18%), by 1.12 eV at most, and only a higher one for 25. It found one for 1 of the 2 that had none.", "In 14 random cases with no spin in the narrower cells, VASP's r²SCAN+rVV10 gave the saddles' heights over their two ends within 0.008 eV of this program's on average (1.0% of their mean size), and 0.04 eV at worst."], "search": "The learned potential PET-MAD relaxed 68 starts, and then 32 changes to the lowest. Another learned potential relaxed the lowest again. DFT relaxed 5 of the proposed structures.", "reaction": "CH3OH(g) → CH3OH*", "its_energy_eV": {"covered": {"rev-vdW-DF2": -0.74, "r²SCAN+rVV10": -0.89, "optB88-vdW": -0.79, "RPBE": 0.02, "range": "0.91 eV, 149% of their mean size (0.15 eV without RPBE)", "signs": "too near zero to tell"}, "clean": {"rev-vdW-DF2": -0.92, "r²SCAN+rVV10": -1.11, "optB88-vdW": -0.93, "RPBE": -0.27}}, "rise_from_the_clean_face_eV": {"rev-vdW-DF2": 0.17, "r²SCAN+rVV10": 0.22, "optB88-vdW": 0.15, "RPBE": 0.29, "range": "0.14 eV, 67% of their mean size (0.07 eV without RPBE)", "signs": "agree"}, "in_rev-vdW-DF2": {"bonded": "O to 1 Ir", "bonded_on_the_clean_face": "O to 1 Ir", "bonds_to_the_slab_Å": {"O5–Ir(s)": [2.27]}, "own_bonds_Å": {"C1–H2": 1.1, "C1–H3": 1.1, "C1–H4": 1.1, "C1–O5": 1.45, "O5–H6": 0.99}, "bader_charge_e": 0.05, "bader_charges_e": {"C1": 0.43, "H2": 0.02, "H3": 0.03, "H4": 0.05, "O5": -1.04, "H6": 0.56}, "work_function_eV": {"the_layer_alone": 4.35, "with_it": 4.15}, "wavenumbers_cm-1": "64 91 122 167 177 259 612 951 1061 1126 1313 1405 1423 1432 2914 2990 3047 3241", "to_the_nearest_spectators_Å": ["O5–H(l) 2.45", "H3–H(l) 3.19"], "structure_Å": "C1 0.00 0.00 2.42; H2 0.71 0.46 3.13; H3 -0.81 -0.49 2.97; H4 -0.41 0.76 1.74; O5 0.69 -1.04 1.68; H6 1.37 -0.60 1.10; Ir(s) -0.38 -2.13 0.00; H(l) 0.91 -3.31 2.56; H(l) -3.48 1.19 2.50"}, "run_times": ["a search for a fragment's layers with the learned potential PET-MAD (136 atoms): 4,141 s on 16 vCPUs (AMD EPYC).", "anneals by molecular dynamics, and relaxations with a learned potential, and not DFT (88 atoms): 62 s on one shared H100.", "relaxations with a learned potential, and not DFT, 2 runs (88 to 94 atoms): 1 to 2 s each on one shared H100.", "rev-vdW-DF2 relaxation of a slab in our DFT code, 9 runs (88 to 94 atoms): 121 to 367 s each on 16 vCPUs (AMD EPYC, Intel Xeon).", "rev-vdW-DF2 single point on a slab in our DFT code, with a search for lower electronic states, 4 runs (88 to 94 atoms): 65 to 674 s each on 16 vCPUs (AMD EPYC, Intel Xeon).", "a search for a fragment's poses with the learned potential PET-MAD (78 atoms): 302 s on 16 vCPUs (Intel Xeon).", "a search for a fragment's poses among spectators with the learned potential PET-MAD (94 atoms): 538 s on 16 vCPUs (Intel Xeon).", "r²SCAN+rVV10 single point on a slab in our DFT code, with a search for lower electronic states, 2 runs (88 to 94 atoms): 243 to 258 s each on 16 vCPUs (AMD EPYC).", "optB88-vdW single point on a slab in our DFT code, with a search for lower electronic states, 2 runs (88 to 94 atoms): 62 to 123 s each on 16 vCPUs (AMD EPYC, Intel Xeon).", "RPBE single point on a slab in our DFT code, with a search for lower electronic states, 2 runs (88 to 94 atoms): 40 to 50 s each on 16 vCPUs (AMD EPYC).", "rev-vdW-DF2 force constants of an adsorbate by finite differences in our DFT code (94 atoms): 593 s on 16 vCPUs (AMD EPYC)."]}